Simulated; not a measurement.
{"formula": "UAu2", "space_group": "P6/mmm", "property": "Bader charges", "method": {"name": "r²SCAN, with Bader's analysis of the density", "program": "our DFT code", "known_error": "In our tests on over 100 crystals, our DFT code's and VASP's mean charges of an element differed by 0.01 e in the median, and by about 0.3 e at most, in perchlorates, where our DFT code's match a calculation with all the electrons."}, "notes": ["A Bader charge is not an oxidation state: in a salt it's usually smaller, and in an alloy it also counts how the atoms share the space.", "Our own script averages the atoms' charges, and gives any maximum of the density on a bond between two like atoms of a non-metal or metalloid to those atoms.", "Electrons between the atoms, as in an electride, count as an atom's unless the density has a maximum there.", "The values leave out spin–orbit coupling.", "The remaining notes are on the crystal's structure and ground state.", "A measured crystal that otherwise matches it is reported with a distortion to a lower symmetry, which the calculated one lacks.", "A partly filled 5f shell has several states in r²SCAN, and a calculation can end in one that is up to 0.1 eV per atom above the lowest, with another gap and another ranking of the magnetic orders. In our tests, r²SCAN's volumes for metals with moments on uranium ran from 4% too small to 7% too large.", "DFT can miss strong correlation in the 5f bands of uranium, so the real states at the Fermi level may be quite different.", "r²SCAN can give a metal moments that are too large, or that the real one lacks, and can choose the wrong order."], "caution": "The crystal's structure or ground state is in some doubt; see the notes after the results.", "structure": {"cell": {"a": 4.795, "c": 3.152}, "sites": [["U", "1a", 0, 0, 0], ["Au", "2d", "1/3", "2/3", 0.5]], "relaxed_in": "r²SCAN", "starting_structure": "a measured one from the Crystallography Open Database"}, "values": {"mean_charges_e": {"U": 1.52, "Au": -0.76}, "mean_basin_volumes_Å3": {"U": 19.9, "Au": 21.4}}, "ground_state": {"method": "r²SCAN", "program": "our DFT code", "energy_above_hull_meV_per_atom": 0, "magnetic_order": "antiferromagnetic"}, "notes_on_the_results": {"notes": ["The remaining notes are on the crystal's structure and ground state.", "The crystal's relaxation began in space group P-3m1 with 3 atoms in the primitive cell, and ended within 0.03 Å of the higher symmetry of space group P6/mmm.", "The ground state's moments on uranium are the spins alone, without the orbital moments that spin–orbit coupling brings. The real moments on uranium, and their order, may be quite different, and in many such metals they vanish.", "In its magnetic order, a distortion strains the crystal by up to 0.3%, which is averaged out in the structure that is given."]}, "run_times": {"this_property": ["Our DFT code, r²SCAN single point with Bader charges (6 atoms, 640 k-points, spin-polarised): 99 s on 4 vCPUs (AMD EPYC)."]}}